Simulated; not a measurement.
{"formula": "MgMn2S4", "space_group": "Imma", "property": "altermagnetism and spin splitting", "method": {"name": "r²SCAN", "program": "dft", "known_error": "Its classing of a given order agreed with a second analysis for all 137 antiferromagnets in our tests, so it is as sure as the calculated order and structure."}, "notes": ["These values belong to the calculated collinear order, which may well not be the real one, and another order would have others.", "The remaining notes are on the crystal's structure and ground state.", "r²SCAN can choose the wrong magnetic order, or give one to a crystal that really has none."], "caution": "The crystal's structure or ground state is in some doubt; see the notes after the results.", "values": {"is_altermagnet": false, "largest_spin_moment_within_a_sphere_μB": 4.28, "best_other_order_less_best_altermagnet_meV_per_magnetic_atom": -25}, "structure": {"cell": {"a": 7.07, "b": 7.352, "c": 10.174}, "sites": [["Mg", "4a", 0, 0, 0], ["Mn", "4b", 0, 0, 0.5], ["Mn", "4c", 0.25, 0.25, 0.25], ["S", "8h", 0, 0.0316, 0.2507], ["S", "8i", 0.2489, 0.25, 0.4839]], "relaxed_in": "r²SCAN", "starting_structure": "a calculated one from the Alexandria database"}, "ground_state": {"method": "r²SCAN", "program": "dft", "energy_above_hull_meV_per_atom": 42, "magnetic_order": "antiferromagnetic"}, "notes_on_the_results": {"notes": ["In the calculated order, spins are parallel out to 3.53 Å, and opposed in half of the Mn1–Mn2 pairs at 3.60 Å and in all of the Mn1–Mn1 pairs at 3.68 Å. An element's sites are numbered as they come in the structure. The real crystal's pattern can be another.", "It isn't an altermagnet, since a translation takes one spin's atoms to the other's, which makes the two spins' bands the same at every k-point. Of the orders that were searched, the best altermagnet lies 25 meV per Mn higher. That compares the best order of each sort on the structure and k-points of the search's rougher runs, and so leaves out what each gains by relaxing.", "The remaining notes are on the crystal's structure and ground state.", "Learned potentials relaxed some other structures of this formula and put them higher, and DFT didn't calculate them, so one may still be lower.", "In its magnetic order, a distortion shifts atoms by up to 0.05 Å, which is averaged out in the structure that is given.", "Calculated moments can open a gap as narrow as this crystal's in one that is really a metal, as r²SCAN's do in TaSe₂, though a real gap may also be wider."]}}